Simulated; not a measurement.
{"formula": "RbInCrCl6", "space_group": "C2", "property": "electric field gradients and quadrupole couplings", "method": {"name": "r²SCAN+U+rVV10 (U = 1 eV on Cr)", "program": "dft", "known_error": "In our tests on 74 crystals, none a known magnet or with a U, 83 quadrupole couplings lay typically 10% from the measured ones, but small ones can be far off, and in four salts with nearly degenerate d orbitals Fe's Mössbauer splittings were mostly 1.6 to 3 times too large."}, "notes": ["The gradients are for atoms at rest. Vzz is the tensor's principal value of largest size. A coupling is the size of eQVzz/h, for the isotope's tabulated quadrupole moment Q (Stone, IAEA, INDC(NDS)-0833, 2021). A site's number counts its element's sites in the structure's order.", "Spin–orbit coupling is left out, which can move the gradients at and beside In. In our tests it moved some heavy elements' by next to nothing, and Bi's in Bi₂Se₃ by over half.", "The gradients are those of the magnetic state, whose order, uneven filling of the orbitals or slight distortion can give a site a gradient or an asymmetry that the structure's symmetry forbids. Where it makes a site's atoms differ, the largest is given. An NQR line leaves out the hyperfine field of that order, which would split it.", "The remaining notes are on the crystal's structure and ground state.", "In our tests on five chlorides and bromides, the gap in r²SCAN with a U was up to 1.5 eV too narrow.", "r²SCAN+U+rVV10 can choose the wrong magnetic order, or give one to a crystal that really has none."], "caution": "Some of these results are doubtful; see the notes after them.", "values": {"sites": {"Rb": {"Vzz_1e21_V_per_m2": -2.85, "asymmetry": 0.02, "isotope": "87Rb", "quadrupole_coupling_size_MHz": 9.19, "highest_NQR_line_MHz": 4.6}, "In": {"Vzz_1e21_V_per_m2": 4.02, "asymmetry": 0.81, "isotope": "115In", "quadrupole_coupling_size_MHz": 75.0, "highest_NQR_line_MHz": 11.8}, "Cr": {"Vzz_1e21_V_per_m2": -7.42, "asymmetry": 0.04, "isotope": "53Cr", "quadrupole_coupling_size_MHz": 26.9, "highest_NQR_line_MHz": 13.5}, "Cl1": {"Vzz_1e21_V_per_m2": -9.59, "asymmetry": 0.61, "Vzz_axis": "at 88° to its shortest bond (to Cr)", "isotope": "35Cl", "quadrupole_coupling_size_MHz": 18.9, "highest_NQR_line_MHz": 10.0}, "Cl2": {"Vzz_1e21_V_per_m2": 12.0, "asymmetry": 0.4, "Vzz_axis": "towards a neighbouring In", "isotope": "35Cl", "quadrupole_coupling_size_MHz": 23.7, "highest_NQR_line_MHz": 12.1}, "Cl3": {"Vzz_1e21_V_per_m2": -10.4, "asymmetry": 0.67, "Vzz_axis": "at 90° to its shortest bond (to Cr)", "isotope": "35Cl", "quadrupole_coupling_size_MHz": 20.5, "highest_NQR_line_MHz": 11.0}}}, "structure": {"cell": {"a": 6.727, "b": 10.978, "c": 7.2, "beta": 93.04}, "sites": [["Rb", "2a", 0, 0, 0], ["In", "2b", 0, 0.3404, 0.5], ["Cr", "2b", 0, 0.6806, 0.5], ["Cl", "4c", 0.1287, 0.5203, 0.6991], ["Cl", "4c", 0.1767, 0.2003, 0.7201], ["Cl", "4c", 0.1836, 0.832, 0.6835]], "relaxed_in": "r²SCAN+U+rVV10 (U = 1 eV on Cr)", "starting_structure": "a calculated one from the Alexandria database"}, "ground_state": {"method": "r²SCAN+U+rVV10", "program": "dft", "energy_above_hull_meV_per_atom": 21, "magnetic_order": "antiferromagnetic"}, "notes_on_the_results": {"notes": ["By Löwdin's projections, Cl1's p orbital along the axis of Vzz holds 1.95 electrons, and the two across it 1.78 each on average; Cl2's p orbital along the axis of Vzz holds 1.70 electrons, and the two across it 1.92 each on average; Cl3's p orbital along the axis of Vzz holds 1.95 electrons, and the two across it 1.78 each on average. These counts move charge from anions to cations, so they compare only between sites with like neighbours, and to about 0.03 electron. In our tests such counts followed large changes of a gradient, but not always those of about 10%.", "Where the asymmetry is near 1, Vzz's sign and axis say little.", "The remaining notes are on the crystal's structure and ground state.", "The electrons with a U may settle in several states, and this is the lowest that a search found in this cell."]}, "run_times": {"this_property": ["r²SCAN+U+rVV10 single point with electric field gradients (18 atoms, 80 k-points, spin-polarised): 53 s on 16 vCPUs (Intel Xeon).", "r²SCAN+U+rVV10 single point (18 atoms, 80 k-points, spin-polarised): 54 s on 16 vCPUs (Intel Xeon).", "Together these used 29 vCPU-minutes."]}}